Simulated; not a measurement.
{"formula": "K2Mn2Br7", "space_group": "P-1", "property": "magnetic ground state among collinear orders", "method": {"name": "r²SCAN+U+rVV10 (U = 1.7 eV on Mn)", "program": "dft", "known_error": "On oxides and halides with a U in our tests, it told rightly whether a magnet has a net moment or is an antiferromagnet in 158 of 184, missed measured ordered moments by 0.3 μB on average, and gave an order to 10 of 11 that really have none. Its competing phases and elements may have used any of our builds. Put on one zero, their energies agreed within 0.13 meV per atom in nine of ten, but about one magnetic run in fifty ended in another state."}, "notes": ["The moments are spins alone, and a site's is that within a sphere whose radius is about 0.4 of its atom's shortest bond.", "A label such as Br1 counts that element's sites, in the structure's order.", "In our tests on five chlorides and bromides, the gap in r²SCAN with a U was up to 1.5 eV too narrow."], "caution": "Some of these results are doubtful; see the notes after them.", "values": {"magnetic_order": "antiferromagnetic", "kind_of_order_is_decided_in_this_method": true, "net_moment_μB_per_formula_unit": 0.0, "site_moments_μB": {"Mn": [4.24, -4.24], "Br1": [0.1, -0.1], "Br2": [0.05, -0.05]}, "list_of_orders": [{"order": "the ground state's order (spins opposed in all of the Mn–Mn pairs at 3.84 Å, none at 5.23 Å, none at 5.34 Å and all at 7.46 Å)", "energy_meV_per_magnetic_atom": -3.4}, {"order": "spins opposed in all of the Mn–Mn pairs at 3.84 Å, none at 5.23 Å, none at 5.34 Å and none at 7.46 Å", "energy_meV_per_magnetic_atom": -2.1}, {"order": "spins opposed in all of the Mn–Mn pairs at 3.84 Å, all at 5.23 Å, none at 5.34 Å and all at 7.46 Å", "energy_meV_per_magnetic_atom": -2.1}, {"order": "parallel spins", "energy_meV_per_magnetic_atom": 0}, {"order": "spins opposed in all of the Mn–Mn pairs at 3.84 Å, none at 5.23 Å, all at 5.34 Å and none at 7.46 Å", "energy_meV_per_magnetic_atom": 134}]}, "structure": {"cell": {"a": 5.97, "b": 7.669, "c": 8.353, "alpha": 69.62, "beta": 89.08, "gamma": 88.39}, "sites": [["K", "2i", 0.2199, 0.5328, 0.2404], ["Mn", "2i", 0.1572, 0.9967, 0.7001], ["Br", "1a", 0, 0, 0], ["Br", "2i", 0.2528, 0.0105, 0.3895], ["Br", "2i", 0.2726, 0.6659, 0.8348], ["Br", "2i", 0.2758, 0.3189, 0.644]], "relaxed_in": "r²SCAN+U+rVV10 (U = 1.7 eV on Mn)", "starting_structure": "a calculated one from the Alexandria database"}, "ground_state": {"method": "r²SCAN+U+rVV10", "program": "dft", "energy_above_hull_meV_per_atom": 92}, "notes_on_the_results": {"notes": ["By their coarse meshes of k-points, the list's energies can be several meV off.", "The crystal's relaxation began in space group C2/m with 11 atoms in the primitive cell, and didn't keep that symmetry.", "Spins are opposed in all of the Mn–Mn pairs at 3.84 Å and in none at 5.23 Å. The spins form (101) layers 1.4 to 3.4 Å apart, two up and two down. The pairs that Br bridges at over 140° are Mn–Br–Mn at 5.34 Å (180°), all parallel.", "This is the lowest state found from 34 collinear starts. The list's distances and energies, per Mn, are from rougher runs with fewer k-points, on one structure close to the final one. With the two compared states relaxed and with the full k-points, this state lies 3.3 meV per Mn below parallel spins. The list leaves out further states. In the list, the state at +134 is a metal.", "Parallel spins end 349 meV per Mn lower from a later start than from their first one, which may come from another structure, other moments or another filling of the orbitals.", "The electrons with a U may settle in several states, and this is the lowest that a search found in this cell."]}}